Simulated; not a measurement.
{"formula": "BaCu2Al", "space_group": "P6_3/mmc", "property": "relaxed structure and formation energy", "method": {"name": "r²SCAN", "program": "dft", "known_error": "On alloys and other crystals with few anions or none in our tests, it missed measured formation enthalpies by 0.05 eV per atom and volumes by 1.5% on average. Its competing phases and elements may have used any of our builds. Put on one zero, their energies agreed within 0.13 meV per atom in nine of ten, but about one magnetic run in fifty ended in another state."}, "notes": ["A learned potential took the relaxation's first steps, and DFT finished it. No distortion of lower symmetry was looked for, except any that an order of spins or orbitals brings, so the crystal may be unstable against one.", "The hull is built from a list of measured and predicted phases of these elements, in the same method. Most of those were relaxed by a learned potential and then loosely by DFT, which in a few left the potential's cell as it was.", "In our tests the cohesive energies of 22 transition metals missed by 0.4 eV per atom on average, and a compound carries its elements' errors in proportion.", "The states at the Fermi level are averaged over about 0.1 eV.", "The formation energy is relative to bcc Ba, fcc Cu and fcc Al."], "caution": "Some of these results are doubtful; see the notes after them.", "values": {"formation_energy_eV_per_atom": -0.224, "energy_above_hull_meV_per_atom": 0, "cohesive_energy_eV_per_atom": 3.58, "band_gap_eV": 0.0, "states_at_fermi_level_per_eV_per_atom": 0.49, "unenhanced_sommerfeld_coefficient_mJ_per_K2_per_mol_of_atoms": 1.17, "density_g_per_cm3": 5.26, "volume_Å3_per_atom": 22.98, "magnetic_order": "none", "dimensions_of_bonding": 3, "is_polar": false, "nearest_neighbours_Å": {"Cu–Al": 2.5, "Ba–Cu": 3.18}, "neighbours": {"Ba": "8 Cu (2 at 3.18 and 6 at 3.57 Å, the nearest two 180° apart) and 6 Al at 3.80 Å", "Cu": "3 Al at 2.50 Å, 3 Cu at 2.56 Å and 4 Ba (1 at 3.18 and 3 at 3.57 Å)", "Al": "6 Cu at 2.50 Å and 6 Ba at 3.80 Å"}, "lowest_mixture_of_other_formulas": [{"formula": "Ba2Cu2Al", "space_group": "R-3m", "share_of_atoms": 0.5, "formation_energy_eV_per_atom": -0.174, "structure_is_from": "Alexandria"}, {"formula": "BaCu9Al4", "space_group": "I4/mcm", "share_of_atoms": 0.35, "formation_energy_eV_per_atom": -0.228, "structure_is_from": "Alexandria"}, {"formula": "BaCu3Al2", "space_group": "Cmcm", "share_of_atoms": 0.15, "formation_energy_eV_per_atom": -0.253, "structure_is_from": "Alexandria"}], "energy_above_that_mixture_meV_per_atom": -19}, "structure": {"cell": {"a": 4.298, "c": 11.491}, "sites": [["Ba", "2c", "1/3", "2/3", 0.25], ["Cu", "4f", "1/3", "2/3", 0.5267], ["Al", "2a", 0, 0, 0]], "relaxed_in": "r²SCAN", "before_relaxation": {"source": "a calculated one from the Alexandria database", "space_group": "P6_3/mmc", "cell": {"a": 4.332, "c": 11.535}, "sites": [["Ba", "2c", "1/3", "2/3", 0.25], ["Cu", "4f", "1/3", "2/3", 0.5287], ["Al", "2a", 0, 0, 0]]}}, "notes_on_the_results": {"notes": ["Another structure of this formula, one built by analogy with a form of BaCu₂Ga, in space group R-3m, lies 1 meV per atom above the crystal, which counts as a tie, and has nearly the same volume.", "Weak moments appear on a coarse mesh of k-points, but not on the finest."]}, "run_times": {"relaxation_and_ground_state": ["The learned potential PET-MAD, first guess at the structure, which DFT may not use (8 atoms): 8 s on 4 vCPUs (AMD EPYC).", "r²SCAN single point, 5 runs (8 atoms): from 6 s (192 k-points, light settings) to 32 s (720 k-points, spin-polarised) on 4 vCPUs, summing to 69 s.", "r²SCAN relaxation (8 atoms, 324 k-points, spin-polarised, 6 steps): 15 s on 16 vCPUs (AMD EPYC).", "r²SCAN single point with band energies (8 atoms, 324 k-points, bands at 120 k-points): 15 s on 4 vCPUs (Intel Xeon).", "Together these used 10 vCPU-minutes."]}}